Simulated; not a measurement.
{"formula": "CsBiGeS4", "space_group": "P2_1/c", "property": "the band gap in LAK, TASK, mTASK or HLE17, semilocal stand-ins for a hybrid", "method": {"name": "a meta-GGA made for gaps, starting from the crystal as relaxed in r²SCAN+rVV10", "program": "VASP 6.6.1", "settings": {"functional": "LAK"}, "run_in": "LAK", "in_general": "Each meta-GGA is self-consistent on the ground state's structure and magnetic order, without spin–orbit coupling. Against measured gaps, our mean signed errors for s–p semiconductors and for insulators over 4.5 eV were: TASK +0.1 and −0.5 eV, mTASK +0.4 and +0.5, LAK −0.2 and −2.4, HLE17 −0.3 and −1.7, and r²SCAN −0.6 and −2.5. All were low for oxides with empty d shells, and TASK averaged −0.7 in oxides and fluorides. VASP gives the levels, and our own scripts find the band edges. Any check in GPAW calls Libxc through a wrapper of our own for LAK and HLE17, and makes some of its PAW files afresh."}, "values": {"band_gap_in_LAK_in_eV": 2.4, "excess_of_the_least_direct_gap_over_the_band_gap_in_LAK_in_eV": 0.13}, "structure": {"cell": {"a": 6.543, "b": 6.847, "c": 18.995, "beta": 111.41}, "sites": [["Cs", "4e", 0.2103, 0.2523, 0.4667], ["Bi", "4e", 0.3166, 0.7054, 0.2766], ["Ge", "4e", 0.1228, 0.2267, 0.6621], ["S", "4e", 0.1471, 0.1689, 0.7806], ["S", "4e", 0.2267, 0.7547, 0.4096], ["S", "4e", 0.3127, 0.5157, 0.1402], ["S", "4e", 0.3007, 0.008, 0.1496]], "relaxed_in": "r²SCAN+rVV10", "starting_structure": "a measured one from the Crystallography Open Database"}, "notes_on_the_results": {"notes": ["Band gap in LAK, by VASP, on the structure that r²SCAN+rVV10 gave: 2.40 eV, indirect, from a point near k = (0.21, 0.17, 0.25) to the zone-boundary point k = (0.5, 0, −1). The least direct gap is 2.53 eV, at the zone-boundary point k = (0.5, 0, −1). Here k is in the reciprocal axes of the conventional cell.", "Band gap in r²SCAN+rVV10 itself, by our DFT code in the ground state: 2.11 eV, indirect, from a point near k = (0.21, 0.17, 0.25) to the zone-boundary point k = (0.5, 0, −1)."]}, "run_times": {"this_calculation": ["VASP, LAK ground state and band-edge search (28 atoms, 12 k-points): 52 min on 16 vCPUs (AMD EPYC)."]}}